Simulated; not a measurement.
{"formula": "InSbSe", "space_group": "Pm", "property": "point defect", "of": {"defect": "In vacancy", "site_is_one_of": [["In", "1a", 0, 0, 0], ["In", "1b", 0.4662, 0.5, 0.0224]]}, "method": {"name": "r²SCAN+rVV10 supercell at one k-point, searched from several starting structures in PBEsol, corrected for its size, and set against HSE06's band edges", "program": "VASP 6.6.1, with our DFT code for the band edges and the permittivity, and pydefect 0.10.1 for the correction", "known_error": "This sort of defect wasn't checked systematically, but donors' levels deeper than 0.1 eV were 0.4 eV from measured ones on average, and anion vacancies' 0.6 eV; formation energies were 0.5 eV off for Schottky and Frenkel pairs, nearly all in halides, and a like calculation of neutral oxygen vacancies was 0.8 eV off."}, "notes": ["Charges from +3 to −1 were calculated, in a supercell of 48 atoms whose images lie 11.8 Å apart. There, at one mean-value k-point, away from Γ, VASP relaxed 16 defect structures with PBEsol, and then, with r²SCAN+rVV10, the best at each charge that the defect held. A relaxation stops, often at its first step in the second functional, once it is predicted to gain under 4 meV more in the first or 8 meV in the second, and that gain is counted. One that runs out of steps may have up to 50 meV left. The size correction (after Kumagai and Oba) uses a static permittivity of 8.3 to 11.6 by axis.", "Only the nearest neighbours are listed, so longer bonds may be left out.", "The remaining notes are on the crystal's structure and ground state.", "Without spin–orbit coupling, a narrow gap in r²SCAN+rVV10 of a compound of Sb, Te, Hg or Tl can be too wide as well as too narrow."], "caution": "Some of these results are doubtful; see the notes after them.", "structure": {"cell": {"a": 6.799, "b": 4.072, "c": 7.56, "beta": 106.9}, "sites": [["In", "1a", 0, 0, 0], ["In", "1b", 0.4662, 0.5, 0.0224], ["Sb", "1a", 0.2002, 0, 0.3854], ["Sb", "1b", 0.4986, 0.5, 0.401], ["Se", "1a", 0.5966, 0, 0.864], ["Se", "1b", 0.0806, 0.5, 0.8069]], "relaxed_in": "r²SCAN+rVV10", "starting_structure": "a calculated one from the Alexandria database"}, "values": {"stable_charges": null, "transition_levels": null, "formation_energy_with_fermi_level_at_valence_band_top_eV": null, "formation_energy_with_fermi_level_in_mid_gap_eV": null}, "ground_state": {"method": "r²SCAN+rVV10", "program": "our DFT code", "energy_above_hull_meV_per_atom": 29, "magnetic_order": "none"}, "notes_on_the_results": {"notes": ["The band edges are HSE06's, by our DFT code, 1.4 eV apart. Aligned by the mean electrostatic potential, HSE06's valence-band top lies 0.15 eV below r²SCAN+rVV10's, and its conduction-band bottom 0.16 eV above r²SCAN+rVV10's, whose gap is 1.05 eV with the supercell's settings. These values leave out spin–orbit coupling, which narrows the ground state's gap by 0.03 eV. Unless it is said below, a deep level stays put while those edges move, so its depth changes by that edge's shift.", "The defect's levels aren't settled, since at a charge of +3 the whole cell rearranged. Started from the same rearrangement, the perfect supercell gains nothing that matters in PBEsol, so the rearrangement is the defect's own, and reaches too far for this cell.", "The study goes on without counting those runs of the defect, so none of the numbers below is settled. That leaves no calculated state at a charge of +3, though one there may be stable. It may lie far lower, so any formation energy below may be far too high, and any charge beyond those that were calculated is a guess. As the Fermi level rises through the gap, the defect's charge goes from 0 to −1. (0/−1) lies 0.21 eV above the valence-band top and 1.14 eV below the conduction-band bottom.", "At a charge of 0, with one unpaired electron and 73% of the atoms' spin on two Se and three Sb, one Sb atom nearby moves 1.9 Å towards the site, and then has 3 Se at 2.64 to 3.02 Å and 2 Sb at 3.04 Å. At a charge of −1, one Sb atom nearby moves 1.6 Å towards the site, and then has 2 Se at 2.68 to 3.27 Å and 2 Sb at 3.00 Å.", "Formation energy, not settled: 1.29 eV with the Fermi level in mid-gap (1.76 eV at the valence-band top and 0.62 eV at the conduction-band bottom), under the conditions of growth that favour the defect most, with a chemical potential, counted from the element at 0 K, of −0.58 eV for In, in equilibrium with solid InSe from the Materials Project and solid In₂Se₃ from the Materials Project. Under the conditions that favour it least, it costs 0.18 eV more. These energies put the crystal 29 meV per atom above its competing phases of other formulas, which is within the functional's error, so it is taken as level with them, which narrows the chemical potentials' range or fixes them.", "At a charge of 0 the defect can capture an electron from the conduction-band bottom, which frees 1.14 eV. Its luminescence isn't settled, since its levels aren't, so these numbers are only for information. The atoms then move, by 5.3 amu^½ Å in mass-weighted distance, and give 0.28 eV to phonons, so the emission peaks at 0.86 eV. Of that relaxation, 0.05 eV is the correction for the cell's size, mostly for the ions' polarisation beyond it. The motion and its forces are only those within the cell. By the forces that set off that motion, the phonons' mean energy is 12 meV, and so the Huang–Rhys factor is 23. That makes the band 0.14 eV wide at half its height in the cold, and 0.29 eV at 300 K. The two states' parabolas cross 0.66 eV up, which is the classical barrier to capture without light. Any error in HSE06's gap passes into these energies.", "At a charge of +3 at least one starting structure didn't settle, or rearranged the whole cell, and is left out. It didn't settle on every site, so a lower one may have been missed."]}, "run_times": {"this_property": ["Our DFT code, r²SCAN single point, 2 runs (6 atoms): 9 s (50 k-points) and 12 s (200 k-points) on 4 vCPUs (AMD EPYC).", "Our DFT code, r²SCAN single point with band energies, 3 runs (6 atoms): from 7 s (96 k-points, bands at 4 k-points) to 22 s (50 k-points, bands at 103 k-points) on 4 vCPUs (AMD EPYC), summing to 37 s.", "Our DFT code, HSE06 single point with band energies (6 atoms, 80 k-points, bands at 5 k-points): 2.5 min on 16 vCPUs (Intel Xeon).", "Our DFT code, r²SCAN DFPT Γ-point phonons, permittivity and Born charges with their ground state (6 atoms, 120 k-points, further k-points of its own for the field's response): 2.1 min on 16 vCPUs (AMD EPYC).", "pydefect, finite-size charge corrections, 17 runs: 2 to 3 s each on 4 vCPUs, summing to 38 s.", "Its runs, timed or not, include those on the perfect crystal, and any on an element, but not those behind its hull of competing phases."]}}